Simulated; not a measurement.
{"formula": "Ca2CrSbO6", "space_group": "P2_1/c", "property": "phonon spectrum", "method": {"name": "harmonic phonons by finite displacements in r²SCAN+U", "program": "The DFT code for the forces and phonopy 4.13 for the interpolation, with our own scripts for the force constants and sums", "known_error": "In our tests of r²SCAN on magnetic insulators, mostly with a U, the highest optical frequency at Γ, without any longitudinal shift, was typically 1% from the measured one and at worst 35% (17 crystals), and the entropy, which lacks the spins' part, up to 22% too low (4)."}, "notes": ["The force constants are from frozen waves at 8 distinct wavevectors, on a superlattice that is at least 10 Å across.", "The LO–TO splitting is from Born charges and ε∞ found by perturbation theory with PBEsol+U, on the crystal as relaxed in PBEsol+U, with a U of 2.8 eV on Cr, so the longitudinal modes and the highest frequency are less sure than the rest.", "The sums over the modes are given whether or not the crystal survives to each temperature, and leave out anharmonicity, thermal expansion and the spins' part.", "An instability between the calculated wavevectors could be missed, as could a weak one to a uniform strain.", "The Debye temperature is that of a Debye spectrum with the same mean frequency, and can lie far from the usual one, which rests on the sound waves.", "The dispersion's lines are in the reciprocal axes of the conventional cell, and run from Γ up to the wave that doubles the primitive cell. A point with * is interpolated, which is least sure for the lowest branches, and can make a real mode imaginary. At ζ = 0 the longitudinal modes have their shift for that direction.", "Wavevectors q are in the reciprocal axes of the conventional cell.", "The values leave out spin–orbit coupling.", "The remaining notes are on the crystal's structure and ground state.", "In our tests on oxides, the gap in r²SCAN with a U missed measured ones by 0.5 eV on average, and was about as often too wide as too narrow.", "r²SCAN+U can choose the wrong magnetic order, or give one to a crystal that really has none."], "structure": {"cell": {"a": 5.404, "b": 5.518, "c": 9.386, "beta": 124.93}, "sites": [["Ca", "4e", 0.2376, 0.0485, 0.7493], ["Cr", "2a", 0, 0, 0], ["Sb", "2d", 0.5, 0, 0.5], ["O", "4e", 0.1593, 0.2044, 0.4542], ["O", "4e", 0.2506, 0.7074, 0.4528], ["O", "4e", 0.3403, 0.0266, 0.251]], "relaxed_in": "r²SCAN+U (U = 1 eV on Cr)", "starting_structure": "a calculated one from the Open Quantum Materials Database"}, "values": {"has_imaginary_modes": false, "highest_frequency_cm-1": 759, "optical_frequencies_at_gamma_cm-1": [121, 139, 164, 168, 179, 181, 186, 194, 195, 197, 198, 199, 217, 218, 230, 233, 250, 258, 261, 266, 280, 287, 289, 298, 310, 319, 330, 333, 333, 344, 350, 355, 357, 391, 396, 403, 409, 420, 434, 438, 455, 457, 461, 486, 519, 578, 582, 583, 606, 613, 615, 626, 630, 636, 722, 736, 753], "frequencies_at_zone_boundary_cm-1": {"q = (0, 0, 1/2)": [86, 86, 95, 95, 152, 152, 157, 157, 175, 175, 195, 195, 201, 201, 211, 211, 237, 237, 250, 250, 261, 261, 277, 277, 284, 284, 291, 291, 332, 332, 339, 339, 351, 351, 369, 369, 387, 387, 406, 406, 431, 431, 459, 459, 473, 473, 502, 502, 580, 580, 595, 595, 610, 610, 630, 630, 740, 740, 750, 750], "q = (1/2, 1/2, 1/2)": [108, 108, 122, 122, 150, 150, 168, 168, 173, 173, 183, 183, 195, 195, 204, 204, 212, 212, 248, 248, 255, 255, 264, 264, 268, 268, 294, 294, 337, 337, 343, 343, 362, 362, 380, 380, 400, 400, 408, 408, 437, 437, 447, 447, 487, 487, 520, 520, 584, 584, 605, 605, 620, 620, 626, 626, 719, 719, 739, 739], "q = (1/2, 0, 0)": [109, 121, 122, 131, 141, 146, 146, 159, 160, 167, 182, 195, 212, 216, 216, 223, 229, 230, 244, 252, 253, 261, 265, 268, 269, 289, 295, 302, 317, 330, 336, 348, 359, 360, 373, 381, 390, 393, 397, 398, 417, 418, 446, 446, 505, 507, 509, 510, 548, 559, 560, 566, 625, 629, 638, 642, 744, 745, 757, 759], "q = (0, 1/2, 1/2)": [112, 112, 126, 126, 127, 127, 153, 153, 162, 162, 192, 192, 218, 218, 229, 229, 235, 235, 240, 240, 253, 253, 288, 288, 291, 291, 306, 306, 323, 323, 336, 336, 359, 359, 364, 364, 395, 395, 414, 414, 422, 422, 448, 448, 485, 485, 494, 494, 560, 560, 563, 563, 636, 636, 640, 640, 744, 744, 758, 758], "q = (1/2, 0, 1/2)": [114, 114, 116, 116, 149, 149, 155, 155, 168, 168, 182, 182, 216, 216, 222, 222, 230, 230, 234, 234, 246, 246, 268, 268, 284, 284, 305, 305, 327, 327, 330, 330, 367, 367, 376, 376, 391, 391, 399, 399, 420, 420, 445, 445, 498, 498, 520, 520, 554, 554, 592, 592, 622, 622, 630, 630, 740, 740, 752, 752], "q = (0, 1/2, 0)": [116, 116, 126, 126, 146, 146, 154, 154, 173, 173, 178, 178, 194, 194, 215, 215, 225, 225, 250, 250, 269, 269, 271, 271, 288, 288, 308, 308, 330, 330, 344, 344, 350, 350, 371, 371, 384, 384, 425, 425, 438, 438, 444, 444, 466, 466, 505, 505, 562, 562, 591, 591, 624, 624, 640, 640, 740, 740, 750, 750], "q = (1/2, 1/2, 0)": [127, 127, 135, 135, 145, 145, 150, 150, 161, 161, 173, 173, 206, 206, 210, 210, 225, 225, 235, 235, 248, 248, 260, 260, 295, 295, 311, 311, 333, 333, 342, 342, 372, 372, 375, 375, 390, 390, 406, 406, 431, 431, 439, 439, 505, 505, 508, 508, 572, 572, 608, 608, 615, 615, 624, 624, 734, 734, 740, 740]}, "dispersion_cm-1": {"(ζ, 0, 0)": {"ζ = 0": [0, 0, 0, 121, 141, 164, 168, 179, 182, 186, 194, 195, 197, 198, 204, 218, 230, 233, 234, 250, 258, 261, 266, 280, 289, 291, 308, 314, 319, 330, 333, 343, 344, 350, 355, 357, 391, 396, 405, 412, 434, 437, 455, 457, 461, 486, 508, 519, 578, 582, 583, 606, 613, 615, 626, 632, 722, 736, 737, 753], "ζ = 1/4*": [77, 81, 124, 129, 136, 148, 159, 162, 174, 184, 187, 188, 196, 200, 215, 216, 218, 232, 236, 245, 250, 265, 273, 278, 278, 299, 307, 310, 324, 325, 333, 337, 350, 355, 364, 372, 388, 396, 408, 409, 416, 421, 446, 454, 480, 503, 511, 514, 562, 567, 573, 599, 621, 621, 628, 635, 736, 741, 746, 755], "ζ = 1/2": [109, 121, 122, 131, 141, 146, 146, 159, 160, 167, 182, 195, 212, 216, 216, 223, 229, 230, 244, 252, 253, 261, 265, 268, 269, 289, 295, 302, 317, 330, 336, 348, 359, 360, 373, 381, 390, 393, 397, 398, 417, 418, 446, 446, 505, 507, 509, 510, 548, 559, 560, 566, 625, 629, 638, 642, 744, 745, 757, 759]}, "(0, ζ, 0)": {"ζ = 0": [0, 0, 0, 121, 139, 164, 169, 179, 181, 186, 195, 197, 197, 198, 199, 217, 218, 230, 242, 250, 258, 262, 266, 280, 287, 293, 298, 310, 319, 330, 333, 335, 348, 355, 357, 391, 395, 403, 409, 420, 434, 437, 441, 455, 461, 461, 486, 528, 578, 582, 583, 606, 615, 626, 631, 636, 722, 734, 736, 753], "ζ = 1/4*": [66, 69, 108, 132, 144, 154, 164, 166, 177, 179, 181, 188, 191, 203, 204, 214, 217, 230, 239, 252, 258, 260, 264, 284, 293, 302, 306, 309, 317, 331, 339, 339, 349, 354, 362, 376, 390, 398, 414, 424, 431, 442, 452, 453, 454, 461, 495, 520, 570, 570, 585, 600, 618, 629, 633, 639, 731, 738, 741, 754], "ζ = 1/2": [116, 116, 126, 126, 146, 146, 154, 154, 173, 173, 178, 178, 194, 194, 215, 215, 225, 225, 250, 250, 269, 269, 271, 271, 288, 288, 308, 308, 330, 330, 344, 344, 350, 350, 371, 371, 384, 384, 425, 425, 438, 438, 444, 444, 466, 466, 505, 505, 562, 562, 591, 591, 624, 624, 640, 640, 740, 740, 750, 750]}, "(0, 0, ζ)": {"ζ = 0": [0, 0, 0, 121, 142, 164, 168, 179, 185, 186, 194, 195, 197, 198, 217, 218, 225, 230, 233, 250, 258, 261, 266, 280, 287, 289, 308, 319, 321, 333, 333, 343, 344, 350, 355, 357, 391, 396, 403, 420, 434, 437, 455, 457, 461, 486, 486, 519, 578, 582, 583, 606, 613, 615, 626, 636, 722, 736, 738, 753], "ζ = 1/4*": [45, 50, 84, 113, 129, 159, 161, 175, 178, 188, 194, 196, 201, 202, 214, 214, 229, 232, 239, 249, 260, 263, 270, 276, 285, 287, 293, 317, 327, 332, 338, 340, 348, 348, 361, 362, 388, 397, 399, 416, 431, 435, 458, 461, 462, 483, 490, 514, 579, 581, 586, 608, 608, 613, 626, 634, 731, 740, 741, 753], "ζ = 1/2": [86, 86, 95, 95, 152, 152, 157, 157, 175, 175, 195, 195, 201, 201, 211, 211, 237, 237, 250, 250, 261, 261, 277, 277, 284, 284, 291, 291, 332, 332, 339, 339, 351, 351, 369, 369, 387, 387, 406, 406, 431, 431, 459, 459, 473, 473, 502, 502, 580, 580, 595, 595, 610, 610, 630, 630, 740, 740, 750, 750]}}, "density_of_states": {"bin_width_cm-1": 40, "percent_of_modes": [0, 1, 3, 8, 9, 10, 8, 7, 9, 8, 7, 4, 6, 0, 6, 7, 0, 0, 7]}, "mean_frequency_cm-1": 362, "mean_frequency_by_element_cm-1": {"Ca": 221, "Cr": 309, "Sb": 250, "O": 436}, "debye_temperature_of_the_mean_frequency_K": 694, "widest_gap_cm-1": 77, "branch_groups": [{"branches": 48, "range_cm-1": [0, 528], "kinetic_energy_percent": {"O": 51, "Ca": 25, "Cr": 12, "Sb": 12}}, {"branches": 8, "range_cm-1": [548, 642], "kinetic_energy_percent": {"O": 96}}, {"branches": 4, "range_cm-1": [719, 759], "kinetic_energy_percent": {"O": 94}}], "zero_point_energy_meV_per_atom": 67.3, "vibrational_free_energy_meV_per_atom": {"50 K": 67, "100 K": 66, "200 K": 59, "298 K": 44, "600 K": -37, "1000 K": -200}, "vibrational_entropy_J_per_K_mol_atoms": {"50 K": 0.6, "100 K": 3.4, "200 K": 10.9, "298 K": 17.8, "600 K": 32.8, "1000 K": 44.9}, "isochoric_heat_capacity_J_per_K_mol_atoms": {"50 K": 1.8, "100 K": 7.0, "200 K": 15.0, "298 K": 19.1, "600 K": 23.1, "1000 K": 24.3}, "isochoric_specific_heat_at_298_K_J_per_g_K": 0.546, "mean_on_site_force_constant_N_per_m": {"Ca": 133, "Cr": 330, "Sb": 602, "O": 209}, "rms_displacement_along_one_axis_at_298_K_Å": {"Ca": 0.077, "Cr": 0.054, "Sb": 0.049, "O": 0.076}, "rms_displacement_along_one_axis_at_0_K_Å": {"Ca": 0.047, "Cr": 0.035, "Sb": 0.027, "O": 0.055}, "rms_displacement_by_axis_at_298_K_Å": {"Ca": {"a": 0.076, "b": 0.076, "c": 0.078}, "Cr": {"a": 0.054, "b": 0.054, "c": 0.053}, "Sb": {"a": 0.05, "b": 0.049, "c": 0.05}, "O": {"a": 0.075, "b": 0.077, "c": 0.077}}}, "ground_state": {"method": "r²SCAN+U", "program": "dft", "energy_above_hull_meV_per_atom": 0, "magnetic_order": "ferromagnetic"}, "notes_on_the_results": {"notes": ["The optical frequencies at Γ are without the shift of the longitudinal modes, which takes none above the highest.", "The zone's boundary is listed only where a wave doubles the cell. The softest mode there has 39% of its kinetic energy on Sb, 27% on O, 23% on Ca and 12% on Cr, and moves the atoms mostly along a.", "The forces are those of its calculated ferromagnetic order at 0 K.", "The remaining notes are on the crystal's structure and ground state.", "The gap depends on the magnetic order: on the k-points of the final runs in r²SCAN+U, an order with opposed spins at +2.5 meV per Cr has a gap about 0.3 eV wider than the given order's."]}, "run_times": {"this_property": ["r²SCAN+U single point, 145 runs (spin-polarised): from 19 s (20 atoms, 128 k-points) to 4.4 min (40 atoms, 4×4×4 k-mesh) on 16 vCPUs, summing to 2.7 h.", "PBEsol+U single point (20 atoms, 36 k-points, spin-polarised): 13 s on 4 vCPUs (AMD EPYC).", "PBEsol+U single point (20 atoms, 200 k-points, spin-polarised): 13 s on 16 vCPUs (AMD EPYC).", "PBEsol+U relaxation (20 atoms, 36 k-points, spin-polarised, 5 steps): 11 s on 16 vCPUs (AMD EPYC).", "PBEsol+U single point with band energies, 2 runs (20 atoms, 200 k-points, spin-polarised): 19 s (bands at 35 k-points) and 28 s (bands at 97 k-points) on 16 vCPUs (AMD EPYC).", "PBEsol+U DFPT permittivity and Born charges with their ground state (20 atoms, 72 k-points, 288-point k-mesh for the field's response in a reduced basis, spin-polarised): 4.2 min on 16 vCPUs (AMD EPYC).", "phonopy, phonon spectrum and thermal properties from given force constants (20 atoms): 6 s on 4 vCPUs (AMD EPYC).", "phonopy, phonon density of states from given force constants (20 atoms): 4 s on 4 vCPUs (AMD EPYC).", "phonopy, phonon dispersion from given force constants (20 atoms): 2 s on 4 vCPUs (AMD EPYC).", "Together these used 44 vCPU-hours."]}}